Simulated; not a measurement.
{"formula": "Cs3RbV2O7", "space_group": "C2/m", "property": "electric field gradients and quadrupole couplings", "method": {"name": "r²SCAN", "program": "dft", "known_error": "In our tests on 74 crystals, 83 quadrupole couplings of various elements lay typically 10% from the measured ones, and within 25% four times in five, though small ones can be far off."}, "notes": ["The gradients are for atoms at rest. Vzz is the tensor's principal value of largest size. A coupling is the size of eQVzz/h, for the isotope's tabulated quadrupole moment Q (Stone, IAEA, INDC(NDS)-0833, 2021). A site's number counts its element's sites in the structure's order.", "The remaining notes are on the crystal's structure and ground state.", "In a chromate or an alkali metal's vanadate, the gap in r²SCAN can be too wide, as four were by 15 to 23% in our tests."], "caution": "Some of these results are doubtful; see the notes after them.", "values": {"sites": {"Cs1": {"Vzz_1e21_V_per_m2": 4.01, "asymmetry": 0.03, "isotope": "133Cs", "quadrupole_coupling_size_MHz": 0.332, "highest_NQR_line_MHz": 0.071}, "Cs2": {"Vzz_1e21_V_per_m2": -4.64, "asymmetry": 0.44, "isotope": "133Cs", "quadrupole_coupling_size_MHz": 0.385, "highest_NQR_line_MHz": 0.081}, "Rb": {"Vzz_1e21_V_per_m2": 6.21, "asymmetry": 0.35, "isotope": "87Rb", "quadrupole_coupling_size_MHz": 20.0, "highest_NQR_line_MHz": 10.2}, "V": {"Vzz_1e21_V_per_m2": 3.66, "asymmetry": 0.31, "Vzz_axis": "at 81° to its shortest bond (to O)", "isotope": "51V", "quadrupole_coupling_size_MHz": 4.6, "highest_NQR_line_MHz": 0.977}, "O1": {"Vzz_1e21_V_per_m2": 4.58, "asymmetry": 0.09, "isotope": "17O", "quadrupole_coupling_size_MHz": 2.83, "highest_NQR_line_MHz": 0.849}, "O2": {"Vzz_1e21_V_per_m2": -1.87, "asymmetry": 0.95, "isotope": "17O", "quadrupole_coupling_size_MHz": 1.16, "highest_NQR_line_MHz": 0.309}, "O3": {"Vzz_1e21_V_per_m2": -2.1, "asymmetry": 0.84, "isotope": "17O", "quadrupole_coupling_size_MHz": 1.3, "highest_NQR_line_MHz": 0.353}}}, "structure": {"cell": {"a": 11.026, "b": 6.6, "c": 7.742, "beta": 103.63}, "sites": [["Cs", "2a", 0, 0, 0], ["Cs", "4i", 0.3249, 0, 0.2979], ["Rb", "2c", 0, 0, 0.5], ["V", "4i", 0.3734, 0, 0.7993], ["O", "2b", 0, 0.5, 0], ["O", "4i", 0.2319, 0, 0.8456], ["O", "8j", 0.1091, 0.2916, 0.3185]], "relaxed_in": "r²SCAN", "starting_structure": "a calculated one from the Open Quantum Materials Database"}, "ground_state": {"method": "r²SCAN", "program": "dft", "energy_above_hull_meV_per_atom": 0, "magnetic_order": "none"}, "notes_on_the_results": {"notes": ["By Löwdin's projections, V's d orbitals hold 3.31 electrons, and dxy + dx²−y² − (dxz + dyz)/2 − dz² is +0.16, with z along the axis of Vzz. These counts move charge from anions to cations, so they compare only between sites with like neighbours, and to about 0.03 electron. A positive imbalance makes Vzz more positive, but uneven p orbitals, which aren't counted, often outweigh it.", "Where the asymmetry is near 1, Vzz's sign and axis say little."]}, "run_times": {"this_property": ["r²SCAN single point with electric field gradients (13 atoms, 144 k-points): 27 s on 4 vCPUs (Intel Xeon).", "r²SCAN single point (13 atoms, 144 k-points): 16 s on 4 vCPUs (AMD EPYC).", "Together these used 2.9 vCPU-minutes."]}}